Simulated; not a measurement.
{"formula": "YNb2Pd9", "space_group": "I4/mmm", "property": "plasma frequency and Fermi velocity", "method": {"name": "r²SCAN", "program": "The DFT code and BoltzTraP2 26.3.1", "known_error": "In our tests on 28 metals, its plasma frequencies missed the measured ones by 13% in the median and were mostly too high, most of all in the magnets Fe and FeSn, at 1.7 and 2.6 times the measured."}, "notes": ["BoltzTraP2 interpolated the bands from 119 irreducible k-points. The sums over the Fermi surface are at 300 K, without spin–orbit coupling. The plasma frequency is Drude's, unscreened. All electrons are taken to have one mean free path λ, which isn't calculated. Correlations that make electrons heavier are left out."], "structure": {"cell": {"a": 3.97, "c": 24.346}, "sites": [["Y", "2a", 0, 0, 0], ["Nb", "4e", 0, 0, 0.3322], ["Pd", "2b", 0, 0, 0.5], ["Pd", "4d", 0, 0.5, 0.25], ["Pd", "4e", 0, 0, 0.1701], ["Pd", "8g", 0, 0.5, 0.0912]], "relaxed_in": "r²SCAN", "starting_structure": "a calculated one, made by putting other elements into a structure from the Materials Project or the Crystallography Open Database and relaxing it with the learned potential PET-OMat"}, "values": {"plasma_frequency_eV": 3.73, "rms_fermi_velocity_1e5_m_per_s": 5.29, "resistivity_times_mean_free_path_1e-16_ohm_m2": 19.7, "lowest_plasma_frequency_eV": 2.85, "highest_plasma_frequency_eV": 4.11, "resistivity_times_mean_free_path_along_best_axis_1e-16_ohm_m2": 16.1, "resistivity_times_mean_free_path_along_worst_axis_1e-16_ohm_m2": 35.9}, "ground_state": {"method": "r²SCAN", "program": "dft", "energy_above_hull_meV_per_atom": 29, "magnetic_order": "none"}, "notes_on_the_results": {"notes": ["The plasma frequency is 4.11 eV in the ab plane and 2.85 along c, with a root mean square of 3.73. On their own k-mesh, these sums have 0.31 states per eV and atom at the Fermi level.", "The resistivity times λ is 16.1 × 10⁻¹⁶ Ω m² in the ab plane and 35.9 along c, with a harmonic mean of 19.7."]}, "run_times": {"this_property": ["r²SCAN single point with band energies (12 atoms, 256 k-points, bands at 51 k-points): 43 s on 4 vCPUs (Intel Xeon).", "r²SCAN single point with band energies, 2 runs (12 atoms, 256 k-points): 8 s (bands at 119 k-points) and 25 s (bands at 320 k-points) on 16 vCPUs.", "BoltzTraP2, band interpolation and Boltzmann transport, 2 runs (12 atoms, 10 bands): 5 s (51 irreducible k-points) and 6 s (119 irreducible k-points) on 4 vCPUs (AMD EPYC).", "Together these used 12 vCPU-minutes."]}}